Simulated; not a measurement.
{"formula": "Bi2Se3", "space_group": "R-3m", "property": "barrier to an ion's migration", "of": {"ion": "Bi", "charge": 3, "mechanism": "interstitial", "path": "the easiest"}, "method": {"name": "r²SCAN+rVV10 in a supercell, on paths from nudged elastic bands in the learned potential PET-MAD", "program": "The DFT code, with UPET 0.3.1 and ASE 3.30 for the paths", "known_error": "For insulators' own interstitials we have compared only four barriers with measurements, and plain r²SCAN was 0.2 to 0.4 eV too low for F in three fluorites, and 0.06 for Ag in AgBr; the highest of those barriers is about 1.0 eV."}, "notes": ["The barrier is the least energy, above the lowest form of one isolated interstitial, at which the hops that were found join into an endless path. The energy to make the interstitial, its binding to other defects, and zero-point motion are left out.", "The potential's own values, the hops' lengths and the size corrections come from structures that the learned potential PET-MAD relaxed and DFT didn't. The potential was trained on r²SCAN, and has no notion of charge.", "Each energy has its own size correction, for the strain between the defect and its periodic copies, which the potential finds in a cell of 320 atoms.", "The search follows a limited number of forms and hops, and can miss a lower path.", "Fixed settings of the search for hops, unless a run says otherwise: BFGS relaxes the defect's forms to 0.015 eV/Å or for 150 steps, whichever comes first. A band starts with 5 to 9 images between its ends, and has springs of 1 eV/Å² and the improved tangent. FIRE moves it to 0.3 eV/Å or for 25 steps, and then, with its top image climbing and looser limits for the others, to 0.04 eV/Å or for 80 steps. A band that passes a resting place is split there. A top image that hasn't settled is then moved on its own, by BFGS. A hop is given up if its ends relax to other places, if over 0.12 eV/Å is left on its top image, or if an atom jumps over 2.2 Å between images. In a larger cell BFGS relaxes each form and saddle to 0.01 eV/Å or for 110 steps, with a saddle kept from moving along its band. Any band still running 120 minutes into the search is stopped, and so is any relaxation at 180 minutes.", "Fixed settings of DFT's correction of a hop: it takes up to 10 quasi-Newton steps, which start from the potential's force constants and move no atom over 0.2 Å. They end once the next is predicted to change the energy by under 0.02 eV, or 0.06 after the last that is allowed, and that change is added. A saddle whose first forces reach 0.15 eV/Å (rms) is also tested by a step off it, if any step is left.", "The values leave out spin–orbit coupling.", "The remaining notes are on the crystal's structure and ground state.", "Without spin–orbit coupling, the gap in r²SCAN+rVV10 of a compound of Pb, Bi or Po can be far wider than the real one, as it is in PbTe and Bi₂Te₃.", "With spin–orbit coupling a gap in r²SCAN+rVV10 is usually too narrow, so it needn't be nearer the real one than the gap without."], "caution": "Some of these results are doubtful; see the notes after them.", "structure": {"cell": {"a": 4.144, "c": 29.347}, "sites": [["Bi", "6c", 0, 0, 0.3992], ["Se", "3a", 0, 0, 0], ["Se", "6c", 0, 0, 0.2145]], "relaxed_in": "r²SCAN+rVV10", "starting_structure": "a measured one from the Crystallography Open Database"}, "values": {"barrier_eV": 1.07, "path_crosses_the_crystal": "in the ab plane", "hops_calculated_in_DFT": [{"between": "two like interstitial sites", "length_Å": 4.14, "direction": "along a", "saddle_above_the_lowest_form_eV": 1.07}], "neighbours_of_the_moving_ion": {"at_the_limiting_saddle": "4 Se at 2.66 to 2.94 Å and 2 Bi at 3.47 to 3.82 Å", "nearest_other_atom_there": "Se at 3.52 Å", "nearest_Se_there_had_they_not_moved": "2.00 to 3.71 Å"}, "size_correction_in_the_barrier_eV": 0.05, "by_the_learned_potential_alone": {"barrier_eV": 1.04, "energies_along_the_limiting_hop_without_size_correction_eV": [0.0, 0.14, 0.62, 0.99, 0.93, 0.87, 0.9, 0.99, 0.7, 0.15, 0.0], "limiting_hop_bows_by_Å": 1.2}}, "ground_state": {"method": "r²SCAN+rVV10", "program": "dft", "energy_above_hull_meV_per_atom": 0, "magnetic_order": "none"}, "notes_on_the_results": {"notes": ["The supercell has 80 atoms and repeats every 13.7 Å, with the crystal's lattice held. The interstitial is made by adding Bi³⁺, against a uniform background charge, so no polaron goes with it. A real interstitial may take a lower charge than that.", "As the potential relaxes it, without DFT, the interstitial is at (0.33, 0.67, 0.17), with 6 Se at 2.88 Å and 2 Bi at 3.45 Å.", "In the potential, and before any correction for the cell's size, the limiting hop has a resting place on the way, 0.12 eV below the saddle.", "On the potential's interstitial and saddle, r²SCAN+rVV10 found forces of 0.09 eV/Å (rms). Relaxing them in r²SCAN+rVV10 moved atoms by up to 0.20 Å. That took 1 step for the interstitial and 1 step for the saddle.", "No barrier is given for all three directions, since the search in the learned potential found no path in all three directions among the hops of up to 6.3 Å that it screened. Longer hops, and paths by way of any but the lowest few resting places, weren't tried.", "To the potential this lattice is squeezed, with a mean pressure of 0.8 GPa, which can shift its own values.", "In the supercell the potential has 0.99 eV for the saddle that limits its own easiest path, and on the same structures, with no atom moved, a second potential, PET-OMat, has 1.02 eV."]}, "run_times": {"this_property": ["The learned potential PET-MAD, relaxations and nudged elastic bands for an interstitial's hops (81 atoms, at least 1 path, minima and saddles relaxed again with 321 atoms): 4.3 min on 16 vCPUs (AMD EPYC).", "The learned potential PET-MAD, finite-difference Hessian to precondition DFT's steps, 2 runs (81 atoms): 99 s to 1.7 min each on 4 vCPUs (AMD EPYC).", "r²SCAN+rVV10 single point, 4 runs (81 atoms, 4 k-points, charged cell): 71 to 79 s each on 16 vCPUs (AMD EPYC), summing to 4.9 min.", "Together these used 2.7 vCPU-hours."]}}